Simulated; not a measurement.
{"formula": "Mg2ZnSe2S", "space_group": "Cmc2_1", "property": "point defect", "of": {"defect": "Mg on Zn's site"}, "method": {"name": "HSE06 supercell at one k-point, with the atoms held where r²SCAN left them after a search in PBEsol, and corrected for its size", "program": "VASP 6.6.1, with our DFT code for the band gap and the permittivities, and pydefect 0.10.1 for the correction", "known_error": "This sort of defect wasn't checked systematically, but donors' levels deeper than 0.1 eV were 0.3 eV from measured ones on average, and anion vacancies' 0.5 eV; it binds localised holes less deeply than our study in r²SCAN, by up to 2 eV in the widest gaps."}, "notes": ["Charges from +2 to −2 were calculated, in a supercell of 48 atoms whose images lie 9.6 Å apart. There, at one mean-value k-point, away from Γ, VASP relaxed 17 defect structures with PBEsol, and then, with r²SCAN, the best at each charge that the defect held. A relaxation stops, often at its first step in the second functional, once it is predicted to gain under 4 meV more in the first or 8 meV in the second, and that gain is counted. One that runs out of steps may have up to 50 meV left. The size correction (after Kumagai and Oba) uses a static permittivity of 7.2 to 7.8 by axis.", "An electron that might trap itself beside it wasn't sought. Only the nearest neighbours are listed, so longer bonds may be left out.", "The remaining notes are on the crystal's structure and ground state.", "The gap in r²SCAN is typically 20 to 30% too narrow, by our tests."], "caution": "Some of these results are doubtful; see the notes after them.", "structure": {"cell": {"a": 12.335, "b": 7.063, "c": 6.575}, "sites": [["Mg", "8b", 0.1598, 0.1744, 0], ["Zn", "4a", 0, 0.3483, 0.4813], ["Se", "8b", 0.1596, 0.1752, 0.6086], ["S", "4a", 0, 0.3472, 0.1233]], "relaxed_in": "r²SCAN", "starting_structure": "a calculated one from the Alexandria database"}, "values": {"host_band_gap_eV": 3.53, "stable_charges": [0], "transition_levels": []}, "ground_state": {"method": "r²SCAN", "program": "our DFT code", "energy_above_hull_meV_per_atom": 30, "magnetic_order": "none"}, "notes_on_the_results": {"notes": ["VASP then ran HSE06 on two of the defect's structures and on the perfect cell, with the atoms held. Those are the states that were stable in r²SCAN or might become so, and the hybrid hasn't tested any other charge. The valence-band top is the perfect cell's highest level, moved by r²SCAN's step from its k-point to the true top, and the gap of 3.5 eV is HSE06's by our DFT code.", "The defect is neutral at every Fermi level, with no level found in the gap. No positive state was found to be stable in the gap (though the crossing (+1/0) lies only 0.39 eV inside the valence band). No negative state was found to be stable in the gap.", "Counting from the valence-band top, the study from r²SCAN's energies, in the same gap, has (+1/0) at 0.08 eV. That study's energy at a charge of +1 isn't plain r²SCAN's, whose self-interaction tends to spread a carrier. The trapped hole's energy is taken from its orbital, as calculated in the same structure without that carrier.", "At a charge of 0, it has 2 S at 2.45 Å and 2 Se at 2.56 Å, where Zn had 2 S at 2.35 Å and 2 Se at 2.46 Å.", "HSE06 often makes so wide a gap too narrow, by a few tenths of an eV or, in the widest, by over 2 eV, so levels may lie further from one edge or both than is given, and one just inside the true gap may be missed."]}, "run_times": {"this_property": ["Our DFT code, r²SCAN single point (12 atoms, 36 k-points): 10 s on 4 vCPUs (AMD EPYC).", "Our DFT code, HSE06 single point (12 atoms, 3×3×3 k-mesh): 38 s on 16 vCPUs (AMD EPYC).", "Our DFT code, r²SCAN single point with band energies (12 atoms, 64 k-points, bands at 4 k-points): 14 s on 4 vCPUs (AMD EPYC).", "Our DFT code, r²SCAN DFPT Γ-point phonons, permittivity and Born charges with their ground state (12 atoms, 36 k-points, further k-points of its own for the field's response): 40 s on 16 vCPUs (AMD EPYC).", "pydefect, finite-size charge corrections, 19 runs: 2 to 6 s each on 4 vCPUs (AMD EPYC), summing to 55 s.", "Its runs, timed or not, include those on the perfect crystal, and the semilocal search for the defect's structures."]}}